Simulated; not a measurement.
{"formula": "TiPtAl", "space_group": "P-62c", "property": "electric field gradients and quadrupole couplings", "method": {"name": "r²SCAN", "program": "dft", "known_error": "These runs use's own PAW data, which differ from the ground state's."}, "notes": ["The gradients are for atoms at rest. Vzz is the tensor's principal value of largest size. A coupling is the size of eQVzz/h, for the isotope's tabulated quadrupole moment Q (Stone, IAEA, INDC(NDS)-0833, 2021). A site's number counts its element's sites in the structure's order.", "Spin–orbit coupling is left out, which can move the gradients at and beside Pt. In our tests it moved some heavy elements' by next to nothing, and Bi's in Bi₂Se₃ by over half."], "caution": "Some of these results are doubtful; see the notes after them.", "values": {"sites": {"Ti": {"Vzz_1e21_V_per_m2": 2.68, "asymmetry": 0.78, "isotope": "49Ti", "quadrupole_coupling_size_MHz": 16.0, "highest_NQR_line_MHz": 3.21}, "Pt1": {"Vzz_1e21_V_per_m2": 26.1, "asymmetry": 0.0, "Vzz_axis": "along c"}, "Pt2": {"Vzz_1e21_V_per_m2": 10.9, "asymmetry": 0.0, "Vzz_axis": "along c"}, "Al": {"Vzz_1e21_V_per_m2": 1.47, "asymmetry": 0.03, "isotope": "27Al", "quadrupole_coupling_size_MHz": 5.2, "highest_NQR_line_MHz": 1.56}}}, "structure": {"cell": {"a": 6.954, "c": 6.81}, "sites": [["Ti", "6h", 0.0254, 0.4125, 0.25], ["Pt", "2b", 0, 0, 0.25], ["Pt", "4f", "1/3", "2/3", 0.5346], ["Al", "6g", 0.7314, 0, 0]], "relaxed_in": "r²SCAN", "starting_structure": "a guess, made by putting other elements into another crystal's structure, and relaxing or resizing it with learned potentials"}, "ground_state": {"method": "r²SCAN", "program": "dft", "energy_above_hull_meV_per_atom": 0, "magnetic_order": "none"}, "notes_on_the_results": {"notes": ["By Löwdin's projections in the DFT code, Pt1's d orbitals hold 9.00 electrons, and dxy + dx²−y² − (dxz + dyz)/2 − dz² is −0.06, with z along the axis of Vzz; Pt2's d orbitals hold 8.89 electrons, and dxy + dx²−y² − (dxz + dyz)/2 − dz² is −0.01, with z along the axis of Vzz. These counts move charge from anions to cations, so they compare only between sites with like neighbours, and to about 0.03 electron. A positive imbalance makes Vzz more positive, but uneven p orbitals, which aren't counted, often outweigh it.", "The gradient at Pt1 and Pt2 is what is left of large parts that cancel.", "At Ti and Al, a coarser mesh of k-points may change the gradient by up to a quarter, or by 0.04 × 10²¹ V/m² where it is small.", "We haven't compared a gradient at Pt1 and Pt2 with measurement, so the known error doesn't cover it."]}, "run_times": {"this_property": ["r²SCAN single point with electric field gradients (18 atoms, 810 k-points): 2.9 min on 4 vCPUs (Intel Xeon).", "r²SCAN single point with electric field gradients on a coarser k-mesh as a check (18 atoms, 392 k-points): 86 s on 4 vCPUs (Intel Xeon).", "r²SCAN single point (18 atoms, 392 k-points): 70 s on 4 vCPUs (Intel Xeon).", "Together these used 22 vCPU-minutes."]}}